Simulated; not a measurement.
{"formula": "CaAg2SiF8", "space_group": "P2/m", "property": "spin–orbit splittings at the band edges", "method": {"name": "r²SCAN with spin–orbit coupling", "program": "dft", "known_error": "In our tests on 11 semiconductors with no atom heavier than tellurium, r²SCAN's split-off energies were typically 5% under the measured ones (in Carrier and Wei, arXiv:cond-mat/0403409), while its gaps are usually too narrow, and its spin splittings have had only one test against measurement (Sakano et al., arXiv:1205.3005)."}, "notes": ["The bands, and so the gap, were made self-consistent with spin–orbit coupling, with no atom moved.", "The crystal has an inversion, which with time reversal keeps every level twofold, so no band's spins are split.", "Coordinates of k are in the reciprocal axes of the conventional cell.", "The remaining notes are on the crystal's structure and ground state.", "r²SCAN puts Cu's and Ag's filled d levels too high, so such a compound's gap is typically 1 to 2 eV too narrow, and can close."], "structure": {"cell": {"a": 4.565, "b": 6.586, "c": 5.648, "beta": 93.02}, "sites": [["Ag", "2i", 0, 0.2735, 0], ["Ca", "1g", 0.5, 0, 0.5], ["Si", "1h", 0.5, 0.5, 0.5], ["F", "2m", 0.1132, 0, 0.2552], ["F", "2n", 0.194, 0.5, 0.3241], ["F", "4o", 0.3628, 0.3127, 0.6719]], "relaxed_in": "r²SCAN", "starting_structure": "a calculated one from the Alexandria database"}, "values": {"r²SCAN_gap_without_the_coupling_eV": 2.54, "r²SCAN_gap_with_the_coupling_eV": 2.49, "valence_top_at": "near k = (0.38, 0, 0.08)", "conduction_bottom_at": "Γ", "valence_spin_splitting_meV": 0, "valence_spin_splitting_coefficient_α_eV_Å": 0, "conduction_spin_splitting_meV": 0, "conduction_spin_splitting_coefficient_α_eV_Å": 0}, "ground_state": {"method": "r²SCAN", "program": "dft", "energy_above_hull_meV_per_atom": 81, "magnetic_order": "none"}, "notes_on_the_results": {"notes": ["Without the coupling, neither edge is a threefold level that lies clear of the other bands, so no split-off energy is given."]}, "run_times": {"this_property": ["r²SCAN+SOC single point with band energies (12 atoms, 60 k-points, with a search for the band edges over many further k-points): 11 s on 16 vCPUs (AMD EPYC)."]}}